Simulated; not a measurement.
{"material": "amorphous Si₇₄Li₂₀Ca₆ oxide", "nominal_atomic_percent": {"Ca": 2.27, "Li": 7.58, "O": 62.12, "Si": 28.03}, "how_its_cells_were_made": "The learned potential PET-MAD-S 1.6 cooled 6 melts of about 100 atoms (starting temperature 4100 to 4500 K) at 110 to 120 K/ps, with its pressure corrected to DFT's, to 45% of their starting temperature, and then to 300 K in a few ps. VASP, in r²SCAN+rVV10 without spin, then relaxed each glass's atoms and volume at 0 K. Springs kept the hot anions from pairing. So fast a quench leaves more disorder than a real glass has, and the composition may really crystallise or unmix.", "cell": "Number 2 of 6. One cell's values scatter about the glass's.", "atoms_in_the_cell": {"Ca": 2, "Li": 8, "O": 62, "Si": 28}, "structure": {"method": "A learned potential's quench, last relaxed in r²SCAN+rVV10 by our DFT code.", "cubic_cell_side_angstrom": 10.951, "positions_angstrom": {"Ca": [[3.03, 6.63, 0.24], [5.58, 10.6, 7.98]], "Li": [[3.32, 10.23, 10.67], [5.54, 3.44, 5.08], [2.85, 6.16, 7.93], [10.04, 10.17, 6.86], [1.46, 9.07, 1.15], [10.71, 5.57, 7.75], [8.93, 7.5, 7.0], [0.95, 7.45, 6.01]], "O": [[0.9, 2.46, 1.21], [7.72, 0.79, 4.47], [2.05, 10.86, 1.12], [6.27, 10.81, 2.51], [5.97, 3.79, 8.7], [6.84, 6.19, 5.66], [10.07, 8.75, 3.03], [8.81, 4.65, 4.59], [10.8, 9.42, 8.73], [8.24, 6.94, 2.52], [10.1, 10.61, 4.78], [10.46, 6.99, 1.07], [4.51, 7.94, 10.46], [9.16, 4.98, 10.82], [5.45, 10.57, 4.96], [0.9, 4.93, 0.0], [5.61, 8.36, 6.26], [10.53, 6.75, 9.44], [3.84, 8.58, 4.27], [10.12, 0.91, 8.2], [5.74, 6.34, 2.22], [9.31, 0.53, 2.34], [2.09, 4.69, 6.48], [1.45, 2.12, 5.61], [1.28, 8.82, 4.49], [3.98, 4.21, 4.6], [0.57, 3.95, 4.07], [9.91, 2.12, 4.46], [5.54, 1.81, 1.01], [2.53, 2.77, 10.27], [9.07, 5.7, 6.99], [3.75, 5.34, 9.29], [4.18, 6.19, 6.38], [1.59, 8.25, 10.36], [1.35, 7.33, 7.77], [0.04, 3.41, 7.36], [5.92, 5.41, 10.72], [10.17, 0.15, 10.78], [4.69, 4.07, 1.81], [2.31, 7.72, 2.21], [7.62, 0.25, 0.31], [5.53, 2.08, 3.64], [1.45, 0.52, 9.33], [6.6, 1.46, 7.47], [6.0, 6.36, 8.18], [3.24, 1.97, 2.34], [9.8, 4.21, 2.22], [2.31, 6.49, 4.64], [6.79, 8.38, 0.93], [6.4, 8.41, 3.68], [6.63, 9.13, 9.24], [1.05, 1.17, 3.31], [8.55, 3.05, 8.43], [7.27, 4.19, 1.64], [2.58, 2.42, 7.8], [7.14, 3.77, 6.35], [8.89, 2.42, 0.56], [5.2, 10.25, 0.2], [3.97, 0.61, 9.2], [10.84, 2.87, 9.79], [10.11, 8.38, 5.88], [10.55, 6.3, 3.61]], "Si": [[0.56, 2.34, 4.3], [7.02, 2.94, 7.79], [3.2, 5.31, 5.37], [5.33, 5.21, 9.2], [6.15, 0.32, 0.96], [5.67, 6.75, 6.66], [9.81, 7.25, 2.52], [10.62, 9.08, 4.53], [4.71, 2.51, 2.22], [5.92, 5.0, 1.31], [5.31, 8.94, 4.74], [10.06, 2.56, 8.42], [10.9, 10.94, 9.35], [0.7, 7.99, 9.08], [2.73, 1.56, 9.16], [6.22, 0.62, 3.92], [8.74, 3.93, 1.05], [10.49, 5.91, 10.82], [1.85, 1.27, 1.89], [9.24, 0.76, 3.94], [1.59, 3.18, 6.82], [1.09, 3.28, 10.8], [8.05, 5.09, 5.96], [2.46, 7.88, 3.77], [10.14, 4.73, 3.7], [9.04, 0.84, 0.77], [6.76, 7.59, 2.32], [5.84, 8.79, 10.56]]}}, "density": {"method": "The volume that VASP's r²SCAN+rVV10 gave after the learned potential's quench.", "known_error": "It was 4% from the measured density (root mean square) in 45 oxide glasses and dense films.", "g_per_cm3": 2.42}, "thermal_conductivity": {"method": "Calculated by the harmonic theory of Allen and Feldman, in r²SCAN+rVV10 without spin, by our plane-wave PAW DFT code. That relaxed the cell's atoms again at its volume, to 0.003 eV/Å, and found its force constants by perturbation theory, at 500 eV and Γ. They were interpolated to 4×4×4 wavevectors, with the long-ranged forces of the Born charges. A mode's diffusivity sums its couplings to the others by the heat flux, and we gave that sum's delta function a Gaussian's standard deviation of 1.4 meV, which is four spacings of the lower half of the modes. The modes have Bose–Einstein statistics, and the structure is frozen at every temperature. Anharmonicity, the long free paths of sound waves, any electrons' heat and a film's interfaces are left out.", "known_error": "It usually reads low, and it failed its check on films. For about 55 bulk oxide glasses at room temperature, it gave a median 0.8 of the measured value, and 0.65 to 1.1 for eight in ten. About a quarter of those were measured as diffusivities, which we multiplied by our own heat capacities. For 19 oxide and nitride films the median was 0.8 too, but that range was 0.5 to 1.6, and it predicted the changes between one laboratory's films no better than assuming none. In–Zn and In–Ga–Zn oxides read 0.45 to 0.75, and no oxide of Hf or Zr could be checked. Other temperatures are nearly unchecked, and the cold values can be much lower still, as Si₃N₄'s was at 100 K.", "at_300_k_w_per_m_k": 0.932, "along_x_y_and_z_at_300_k_w_per_m_k": [0.955, 0.961, 0.88], "by_temperature_w_per_m_k": {"100 K": 0.453, "150 K": 0.638, "200 K": 0.768, "250 K": 0.862, "300 K": 0.932, "400 K": 1.03, "500 K": 1.09, "600 K": 1.13}}, "dielectric_response": {"method": "Perturbation theory in r²SCAN+rVV10 by our DFT code, on a shifted 2×2×2 mesh, with the ions' part from the harmonic modes at Γ. One soft mode can dominate that part in a cell.", "known_error": "These weren't themselves checked against measurements. In 356 oxide cells both constants were a median 2% above those of a method in VASP, whose static constant erred by about 25% against measured oxides. That one was 1.6 to 1.8 times too high for five of nine films with much La or Zr, and only 0.4 to 0.6 of the four highest measured constants, those of Nb₂O₅, SrTa₂O₆, LaLuO₃ and a bismuth borate.", "electronic_dielectric_constant": 2.35, "static_dielectric_constant": 5.99, "mean_born_charges_e": {"Ca": 2.36, "Li": 1.06, "O": -1.65, "Si": 3.18}}, "run_times": ["r²SCAN+rVV10 relaxation, perturbation theory with a field and Allen–Feldman sums in our DFT code (100 atoms): 374 s on 16 vCPUs (AMD EPYC)."]}